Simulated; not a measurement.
{"formula": "Sc2Si3", "space_group": "Fdd2", "property": "phonon spectrum", "method": {"name": "harmonic phonons by finite displacements in r²SCAN", "program": "The DFT code for the forces and phonopy 4.13 for the dynamical matrices, with our own scripts for the force constants, their interpolation and the sums", "known_error": "In our tests on crystals that r²SCAN makes metals without moments, the entropy at 298 K was typically 2% from the measured one and at worst 13% too low (13 crystals), the highest optical frequency at Γ, without any longitudinal shift, typically 4% and at worst 14% (14), and the zone's boundary wasn't tested. Those tests had phonopy's usual interpolation, and not this one, which hasn't been tested against measurement. It's least sure for the softest sound waves, which it can make too stiff or too soft, and so for the displacements, above all in layers, chains or molecules."}, "notes": ["The force constants are from frozen waves at 8 distinct wavevectors, on a superlattice that is at least 10 Å across.", "The electrons are smeared by 0.15 eV, which weakens any anomaly that comes from the Fermi surface.", "The sums over the modes are given whether or not the crystal survives to each temperature, and leave out anharmonicity, thermal expansion and the electrons' part.", "The k-points can move a metal's low modes far: in our tests a denser mesh raised one by half in one metal, and made a large imaginary one real in another.", "An instability that the Fermi surface causes between the calculated wavevectors could be missed, as could a weak one to a uniform strain.", "The Debye temperature is that of a Debye spectrum with the same mean frequency, and can lie far from the usual one, which rests on the sound waves.", "Wavevectors q are in the reciprocal axes of the conventional cell. After ≡ comes the shortest equivalent one."], "values": {"has_imaginary_modes": false, "highest_frequency_cm-1": 389, "optical_frequencies_at_gamma_cm-1": [157, 162, 165, 172, 176, 198, 202, 206, 216, 217, 222, 229, 232, 243, 254, 260, 274, 283, 286, 294, 319, 325, 333, 346, 350, 381, 384], "frequencies_at_zone_boundary_cm-1": {"q = (0, 1, 0)": [89, 89, 104, 104, 147, 147, 164, 164, 198, 198, 208, 208, 220, 220, 236, 236, 253, 253, 267, 267, 289, 289, 305, 305, 326, 326, 349, 349, 386, 386], "q = (1/2, 1/2, 1/2)": [115, 130, 136, 152, 155, 173, 183, 188, 206, 207, 219, 220, 225, 233, 238, 248, 251, 257, 265, 274, 285, 288, 292, 311, 312, 320, 340, 349, 384, 388], "q = (1, 0, 0)": [134, 134, 144, 144, 182, 182, 188, 188, 211, 211, 225, 225, 232, 232, 240, 240, 247, 247, 282, 282, 286, 286, 298, 298, 322, 322, 346, 346, 385, 385], "q = (0, 0, 1) ≡ (1, 1, 0)": [139, 139, 145, 145, 183, 183, 191, 191, 201, 201, 217, 217, 228, 228, 242, 242, 245, 245, 282, 282, 292, 292, 304, 304, 323, 323, 343, 343, 385, 385]}, "dispersion_cm-1": {"(ζ, 0, 0)": {"ζ = 0": [0, 0, 0, 157, 162, 165, 172, 176, 198, 202, 206, 216, 217, 222, 229, 232, 243, 254, 260, 274, 283, 286, 294, 319, 325, 333, 346, 350, 381, 384], "ζ = 1/2": [72, 78, 135, 155, 161, 173, 185, 199, 201, 208, 209, 218, 221, 231, 236, 239, 244, 248, 260, 277, 279, 292, 300, 319, 324, 328, 345, 354, 382, 382], "ζ = 1": [134, 134, 144, 144, 182, 182, 188, 188, 211, 211, 225, 225, 232, 232, 240, 240, 247, 247, 282, 282, 286, 286, 298, 298, 322, 322, 346, 346, 385, 385]}, "(0, ζ, 0)": {"ζ = 0": [0, 0, 0, 157, 162, 165, 172, 176, 198, 202, 206, 216, 217, 222, 229, 232, 243, 254, 260, 274, 283, 286, 294, 319, 325, 333, 346, 350, 381, 384], "ζ = 1/2*": [44, 51, 84, 131, 150, 159, 161, 187, 195, 199, 209, 216, 221, 223, 229, 237, 242, 254, 263, 265, 280, 298, 301, 310, 324, 331, 347, 350, 383, 386], "ζ = 1": [89, 89, 104, 104, 147, 147, 164, 164, 198, 198, 208, 208, 220, 220, 236, 236, 253, 253, 267, 267, 289, 289, 305, 305, 326, 326, 349, 349, 386, 386]}, "(0, 0, ζ)": {"ζ = 0": [0, 0, 0, 157, 162, 165, 172, 176, 198, 202, 206, 216, 217, 222, 229, 232, 243, 254, 260, 274, 283, 286, 294, 319, 325, 333, 346, 350, 381, 384], "ζ = 1/2*": [116, 125, 125, 173, 174, 176, 186, 194, 202, 207, 209, 211, 220, 225, 230, 245, 256, 256, 263, 271, 290, 292, 293, 311, 314, 329, 340, 352, 383, 386], "ζ = 1": [139, 139, 145, 145, 183, 183, 191, 191, 201, 201, 217, 217, 228, 228, 242, 242, 245, 245, 282, 282, 292, 292, 304, 304, 323, 323, 343, 343, 385, 385]}}, "density_of_states": {"bin_width_cm-1": 20, "percent_of_modes": [0, 0, 0, 1, 1, 3, 4, 4, 7, 9, 11, 11, 9, 6, 9, 7, 5, 6, 0, 7]}, "mean_frequency_cm-1": 244, "mean_frequency_by_element_cm-1": {"Sc": 217, "Si": 261}, "debye_temperature_of_the_mean_frequency_K": 467, "widest_gap_cm-1": 26, "branch_groups": [{"branches": 28, "range_cm-1": [0, 354], "kinetic_energy_percent": {"Si": 58, "Sc": 42}}, {"branches": 2, "range_cm-1": [380, 389], "kinetic_energy_percent": {"Si": 94}}], "zero_point_energy_meV_per_atom": 45.3, "vibrational_free_energy_meV_per_atom": {"50 K": 45, "100 K": 44, "200 K": 33, "298 K": 13, "600 K": -90, "1000 K": -284}, "vibrational_entropy_J_per_K_mol_atoms": {"50 K": 0.8, "100 K": 5.0, "200 K": 15.5, "298 K": 23.8, "600 K": 40.1, "1000 K": 52.6}, "isochoric_heat_capacity_J_per_K_mol_atoms": {"50 K": 2.5, "100 K": 10.5, "200 K": 19.2, "298 K": 22.1, "600 K": 24.2, "1000 K": 24.7}, "isochoric_specific_heat_at_298_K_J_per_g_K": 0.634, "mean_on_site_force_constant_N_per_m": {"Sc": 135, "Si": 123}, "rms_displacement_along_one_axis_at_298_K_Å": {"Sc": 0.073, "Si": 0.081}, "rms_displacement_along_one_axis_at_0_K_Å": {"Sc": 0.044, "Si": 0.051}, "rms_displacement_by_axis_at_298_K_Å": {"Sc": {"a": 0.071, "b": 0.075, "c": 0.072}, "Si": {"a": 0.08, "b": 0.079, "c": 0.084}}}, "structure": {"cell": {"a": 9.038, "b": 13.715, "c": 5.326}, "sites": [["Sc", "16b", 0.0728, 0.1988, 0], ["Si", "8a", 0, 0, 0.1548], ["Si", "16b", 0.0723, 0.1203, 0.5019]], "relaxed_in": "r²SCAN", "starting_structure": "a calculated one from the Alexandria database"}, "ground_state": {"method": "r²SCAN", "program": "dft", "energy_above_hull_meV_per_atom": 87, "magnetic_order": "none"}, "notes_on_the_results": {"notes": ["For the interpolation, each force constant is shared among its pair's periodic images, with weights that fall as the seventh power of their distance, and the shares are then adjusted to meet Born and Huang's conditions of rotational invariance and zero stress. That leaves the modes at the superlattice's own wavevectors as they were calculated.", "The zone's boundary is listed only where a wave doubles the cell. The softest mode there has 50% of its kinetic energy on Si and 50% on Sc, and moves the atoms mostly along c.", "The dispersion's lines are in the reciprocal axes of the conventional cell, and run from Γ up to the wave that doubles the primitive cell. A point with * is interpolated, which is least sure for the lowest branches, and can make a real mode imaginary, or an imaginary one real."]}, "run_times": {"this_property": ["r²SCAN single point, 103 runs: from 20 s (10 atoms, 720 k-points) to 6.3 min (40 atoms, 180 k-points) on 16 vCPUs, summing to 3.0 h.", "phonopy, phonon spectrum and thermal properties from given force constants (10 atoms): 1 s on 4 vCPUs (Intel Xeon).", "phonopy, phonon spectrum and thermal properties from given force constants (10 atoms): 3 s on 1 vCPU (Intel Xeon).", "phonopy, phonon density of states from given force constants (10 atoms): 1 s on 1 vCPU (Intel Xeon).", "phonopy, phonon dispersion from given force constants (10 atoms): 1 s on 1 vCPU (Intel Xeon).", "Together these used 49 vCPU-hours."]}}